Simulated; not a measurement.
{"formula": "C20H20F4N8O10", "space_group": "P-1", "property": "electric field gradients and quadrupole couplings", "method": {"name": "r²SCAN+rVV10", "program": "dft", "known_error": "In our tests on 74 crystals, 83 quadrupole couplings of various elements lay typically 10% from the measured ones, and within 25% four times in five, though small ones can be far off."}, "notes": ["The gradients are for atoms at rest. Vzz is the tensor's principal value of largest size. A coupling is the size of eQVzz/h, for the isotope's tabulated quadrupole moment Q (Stone, IAEA, INDC(NDS)-0833, 2021). A site's number counts its element's sites in the structure's order.", "Our tests had no ²H, and no ¹⁴N in a molecule. Where water or a CH₃, NH₃ or NH₄ group turns, a measured coupling is an average, and can be far smaller.", "The remaining notes are on the crystal's structure and ground state.", "In a crystal of molecules, the gap in r²SCAN+rVV10 was typically 35 to 45% narrower than by G₀W₀ in our tests."], "caution": "Some of these results are doubtful; see the notes after them.", "values": {"sites": {"C1": {"Vzz_1e21_V_per_m2": 4.24, "asymmetry": 0.18}, "C2": {"Vzz_1e21_V_per_m2": 2.11, "asymmetry": 0.71}, "C3": {"Vzz_1e21_V_per_m2": 4.33, "asymmetry": 0.21}, "C4": {"Vzz_1e21_V_per_m2": 2.81, "asymmetry": 0.9}, "C5": {"Vzz_1e21_V_per_m2": 2.07, "asymmetry": 0.68}, "C6": {"Vzz_1e21_V_per_m2": -3.16, "asymmetry": 0.56}, "C7": {"Vzz_1e21_V_per_m2": 4.4, "asymmetry": 0.33}, "C8": {"Vzz_1e21_V_per_m2": -3.31, "asymmetry": 0.57}, "C9": {"Vzz_1e21_V_per_m2": 4.36, "asymmetry": 0.32}, "C10": {"Vzz_1e21_V_per_m2": 2.91, "asymmetry": 0.84}, "H1": {"Vzz_1e21_V_per_m2": 2.74, "asymmetry": 0.08, "isotope": "2H", "quadrupole_coupling_size_MHz": 0.19, "highest_NQR_line_MHz": 0.146}, "H2": {"Vzz_1e21_V_per_m2": 2.59, "asymmetry": 0.19, "isotope": "2H", "quadrupole_coupling_size_MHz": 0.179, "highest_NQR_line_MHz": 0.143}, "H3": {"Vzz_1e21_V_per_m2": 2.63, "asymmetry": 0.07, "isotope": "2H", "quadrupole_coupling_size_MHz": 0.182, "highest_NQR_line_MHz": 0.14}, "H4": {"Vzz_1e21_V_per_m2": 2.71, "asymmetry": 0.07, "isotope": "2H", "quadrupole_coupling_size_MHz": 0.187, "highest_NQR_line_MHz": 0.144}, "H5": {"Vzz_1e21_V_per_m2": 2.38, "asymmetry": 0.23, "isotope": "2H", "quadrupole_coupling_size_MHz": 0.165, "highest_NQR_line_MHz": 0.133}, "H6": {"Vzz_1e21_V_per_m2": 3.0, "asymmetry": 0.17, "isotope": "2H", "quadrupole_coupling_size_MHz": 0.207, "highest_NQR_line_MHz": 0.164}, "H7": {"Vzz_1e21_V_per_m2": 2.68, "asymmetry": 0.08, "isotope": "2H", "quadrupole_coupling_size_MHz": 0.185, "highest_NQR_line_MHz": 0.142}, "H8": {"Vzz_1e21_V_per_m2": 2.54, "asymmetry": 0.07, "isotope": "2H", "quadrupole_coupling_size_MHz": 0.176, "highest_NQR_line_MHz": 0.135}, "H9": {"Vzz_1e21_V_per_m2": 2.57, "asymmetry": 0.08, "isotope": "2H", "quadrupole_coupling_size_MHz": 0.178, "highest_NQR_line_MHz": 0.137}, "H10": {"Vzz_1e21_V_per_m2": 2.49, "asymmetry": 0.21, "isotope": "2H", "quadrupole_coupling_size_MHz": 0.172, "highest_NQR_line_MHz": 0.138}, "O1": {"Vzz_1e21_V_per_m2": -12.4, "asymmetry": 0.74, "isotope": "17O", "quadrupole_coupling_size_MHz": 7.69, "highest_NQR_line_MHz": 2.12}, "O2": {"Vzz_1e21_V_per_m2": -18.6, "asymmetry": 0.78, "isotope": "17O", "quadrupole_coupling_size_MHz": 11.5, "highest_NQR_line_MHz": 3.15}, "O3": {"Vzz_1e21_V_per_m2": -14.5, "asymmetry": 0.31, "isotope": "17O", "quadrupole_coupling_size_MHz": 8.99, "highest_NQR_line_MHz": 2.65}, "O4": {"Vzz_1e21_V_per_m2": -13.3, "asymmetry": 0.72, "isotope": "17O", "quadrupole_coupling_size_MHz": 8.24, "highest_NQR_line_MHz": 2.29}, "O5": {"Vzz_1e21_V_per_m2": -13.3, "asymmetry": 0.55, "isotope": "17O", "quadrupole_coupling_size_MHz": 8.25, "highest_NQR_line_MHz": 2.35}, "N1": {"Vzz_1e21_V_per_m2": -5.91, "asymmetry": 0.51, "Vzz_axis": "at 89° to the line to its nearest atom, an H", "isotope": "14N", "quadrupole_coupling_size_MHz": 2.92, "highest_NQR_line_MHz": 2.56}, "N2": {"Vzz_1e21_V_per_m2": -6.38, "asymmetry": 0.5, "Vzz_axis": "at 89° to the line to its nearest atom, an H", "isotope": "14N", "quadrupole_coupling_size_MHz": 3.15, "highest_NQR_line_MHz": 2.76}, "N3": {"Vzz_1e21_V_per_m2": -5.66, "asymmetry": 0.68, "Vzz_axis": "at 88° to the line to its nearest atom, an H", "isotope": "14N", "quadrupole_coupling_size_MHz": 2.8, "highest_NQR_line_MHz": 2.57}, "N4": {"Vzz_1e21_V_per_m2": -5.6, "asymmetry": 0.6, "Vzz_axis": "at 89° to the line to its nearest atom, an H", "isotope": "14N", "quadrupole_coupling_size_MHz": 2.77, "highest_NQR_line_MHz": 2.49}, "F1": {"Vzz_1e21_V_per_m2": 28.8, "asymmetry": 0.09}, "F2": {"Vzz_1e21_V_per_m2": 28.8, "asymmetry": 0.1}}}, "structure": {"cell": {"a": 6.844, "b": 8.408, "c": 10.114, "alpha": 97.88, "beta": 97.92, "gamma": 99.06}, "sites": [["C", "2i", 0.0228, 0.1481, 0.0877], ["C", "2i", 0.1276, 0.7347, 0.4935], ["C", "2i", 0.1398, 0.9951, 0.9121], ["C", "2i", 0.2039, 0.645, 0.2663], ["C", "2i", 0.2895, 0.3222, 0.7094], ["C", "2i", 0.2911, 0.9299, 0.373], ["C", "2i", 0.291, 0.8125, 0.268], ["C", "2i", 0.3276, 0.5451, 0.8916], ["C", "2i", 0.4178, 0.6496, 0.8192], ["C", "2i", 0.4525, 0.5963, 0.6852], ["H", "2i", 0.0265, 0.7366, 0.8852], ["H", "2i", 0.0669, 0.4997, 0.3899], ["H", "2i", 0.1569, 0.1448, 0.1598], ["H", "2i", 0.1742, 0.999, 0.8106], ["H", "2i", 0.1977, 0.3029, 0.8923], ["H", "2i", 0.2091, 0.9825, 0.5595], ["H", "2i", 0.2752, 0.9885, 0.9806], ["H", "2i", 0.2976, 0.5807, 0.9931], ["H", "2i", 0.3524, 0.0577, 0.375], ["H", "2i", 0.4022, 0.3871, 0.5422], ["O", "2i", 0.0553, 0.701, 0.5934], ["O", "2i", 0.0744, 0.1455, 0.9546], ["O", "2i", 0.1936, 0.5329, 0.1725], ["O", "2i", 0.2293, 0.1781, 0.6592], ["O", "2i", 0.4638, 0.315, 0.3861], ["N", "2i", 0.1305, 0.6183, 0.3844], ["N", "2i", 0.2111, 0.8902, 0.4829], ["N", "2i", 0.2686, 0.3841, 0.8376], ["N", "2i", 0.3804, 0.4328, 0.6386], ["F", "2i", 0.373, 0.8458, 0.16], ["F", "2i", 0.4774, 0.8083, 0.869]], "relaxed_in": "r²SCAN+rVV10", "starting_structure": "a measured one from the Crystallography Open Database"}, "ground_state": {"method": "r²SCAN+rVV10", "program": "dft", "energy_above_hull_meV_per_atom": 218, "magnetic_order": "none"}, "notes_on_the_results": {"notes": ["By Löwdin's projections, N1's p orbital along the axis of Vzz holds 1.56 electrons, and the two across it 1.26 each on average; N2's p orbital along the axis of Vzz holds 1.54 electrons, and the two across it 1.25 each on average; N3's p orbital along the axis of Vzz holds 1.53 electrons, and the two across it 1.25 each on average. These counts move charge from anions to cations, so they compare only between sites with like neighbours, and to about 0.03 electron. In our tests such counts followed large changes of a gradient, but not always those of about 10%.", "Where the asymmetry is near 1, Vzz's sign and axis say little.", "The remaining notes are on the crystal's structure and ground state.", "Its volume ends 5% smaller than in the measured structure from which it began. The calculation leaves out thermal and zero-point expansion."]}, "run_times": {"this_property": ["r²SCAN+rVV10 single point with electric field gradients (62 atoms, 72 k-points): 19 s on 16 vCPUs (AMD EPYC).", "r²SCAN+rVV10 single point (62 atoms, 72 k-points): 73 s on 16 vCPUs (Intel Xeon).", "Together these used 25 vCPU-minutes."]}}